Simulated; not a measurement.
{"series": "The resistance of the (20-21)[1-210] symmetric tilt boundary in hcp conductors", "what_changes": "the conductor, and with it any crystal structure and the boundary's lowest form, such as which element lies on its plane", "about": "These values are gathered from the members' own records, and the series may have further members that aren't given here. A pair of members is compared in the methods that have both. The methods disagree on it if two put it in opposite orders, each by more than any stated margin, and it's otherwise too close to tell if one is within that margin. Signs are counted likewise. A percentage is null where the mean size is within the margin. Agreement between methods doesn't show that they're right.", "quantities": [{"quantity": "the specific resistance at 300 K, in fΩ m²", "methods_and_checks": [{"for": ["Co (hcp)"], "about": "The resistance leaves out the perfect crystals' ballistic one. In a magnet each spin's resistance is found alone, and the two are combined in parallel. This method missed its lab check. As a share of what measured polycrystals show for each boundary crossed, which is itself uncertain by up to twofold, the median resistance of clean coincidence boundaries was about 90% in Al, 20% in Cu and 20% in Ni. Against less certain measurements it was about 50% in Au and 80% in Mo. Aluminium's coherent twin resisted 9 times as much as in its one measurement, in each of two programs. Earlier studies by this method missed too, as real boundaries in bulk metals resisted more than the calculated ones."}, {"for": ["Hf (hcp)", "Os (hcp)", "Re (hcp)"], "about": "Landauer transmission from plane-wave DFT, in r²SCAN, PBEsol, LAK (the meta-GGA of Lebeda, Aschebrock and Kümmel) and PBEsol+SOC (with spin–orbit coupling), across one flat, ordered boundary that r²SCAN relaxed from potentials' proposals. The resistance leaves out the perfect crystals' ballistic one. This method missed its lab check. As a share of what measured polycrystals show for each boundary crossed, which is itself uncertain by up to twofold, the median resistance of clean coincidence boundaries was about 90% in Al, 20% in Cu and 20% in Ni. Against less certain measurements it was about 50% in Au and 80% in Mo. Aluminium's coherent twin resisted 9 times as much as in its one measurement, in each of two programs. Earlier studies by this method missed too, as real boundaries in bulk metals resisted more than the calculated ones."}, {"for": ["Ru (hcp)", "Zr (hcp)"], "about": "Landauer transmission from plane-wave DFT, in r²SCAN, PBEsol and LAK (the meta-GGA of Lebeda, Aschebrock and Kümmel), across one flat, ordered boundary that r²SCAN relaxed from potentials' proposals. The resistance leaves out the perfect crystals' ballistic one. This method missed its lab check. As a share of what measured polycrystals show for each boundary crossed, which is itself uncertain by up to twofold, the median resistance of clean coincidence boundaries was about 90% in Al, 20% in Cu and 20% in Ni. Against less certain measurements it was about 50% in Au and 80% in Mo. Aluminium's coherent twin resisted 9 times as much as in its one measurement, in each of two programs. Earlier studies by this method missed too, as real boundaries in bulk metals resisted more than the calculated ones."}, {"for": ["Ti (hcp)"], "about": "Landauer transmission from plane-wave DFT, in r²SCAN, PBEsol and LDA, across one flat, ordered boundary that r²SCAN relaxed from potentials' proposals. The resistance leaves out the perfect crystals' ballistic one. This method missed its lab check. As a share of what measured polycrystals show for each boundary crossed, which is itself uncertain by up to twofold, the median resistance of clean coincidence boundaries was about 90% in Al, 20% in Cu and 20% in Ni. Against less certain measurements it was about 50% in Au and 80% in Mo. Aluminium's coherent twin resisted 9 times as much as in its one measurement, in each of two programs. Earlier studies by this method missed too, as real boundaries in bulk metals resisted more than the calculated ones."}], "members": [{"member": "Co (hcp)"}, {"member": "Hf (hcp)", "r²SCAN": 1.79, "PBEsol": 1.84, "LAK": 1.83, "PBEsol+SOC": 1.94}, {"member": "Os (hcp)", "note": "In the transmission's longer slab r²SCAN leaves a force of 0.17 eV/Å on a relaxed atom.", "r²SCAN": 0.775, "PBEsol": 0.759, "LAK": 0.863, "PBEsol+SOC": 0.805}, {"member": "Re (hcp)", "r²SCAN": 0.921, "PBEsol": 0.882, "LAK": 1.01, "PBEsol+SOC": 1.1}, {"member": "Ru (hcp)", "note": "In the transmission's longer slab r²SCAN leaves a force of 0.17 eV/Å on a relaxed atom.", "r²SCAN": 0.468, "PBEsol": 0.472, "LAK": 0.468}, {"member": "Ti (hcp)", "note": "An atom moved by 0.2 Å in the last relaxation, so this form differs from the bicrystal's. In PBEsol and LDA: the program warned of lost moment.", "r²SCAN": 1.65, "PBEsol": 1.82, "LDA": 1.82}, {"member": "Zr (hcp)", "r²SCAN": 1.82, "PBEsol": 1.92, "LAK": 1.7}]}]}